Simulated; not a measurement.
{"formula": "CaMoO3", "space_group": "C2/c", "property": "relaxed structure and formation energy", "method": {"name": "r²SCAN+U (U = 2.7 eV on Mo)", "program": "our DFT code", "known_error": "On oxides and halides with a U in our tests, it missed measured formation enthalpies by 0.03 eV per atom and volumes by 1% on average. Its competing phases and elements may have used any of our builds. Put on one zero, their energies agreed within 0.13 meV per atom in nine of ten, but about one magnetic run in fifty ended in another state."}, "notes": ["DFT took every step of the relaxation. No distortion of lower symmetry was looked for, except any that an order of spins or orbitals brings, so the crystal may be unstable against one.", "The hull is built from a list of measured and predicted phases of these elements, in the same method. Most of those were relaxed by a learned potential and then loosely by DFT, which in a few left the potential's cell as it was.", "The energies of the metals with a U, and of O₂, F₂ and Cl₂, each have a shift that is fitted to measured formation enthalpies.", "A label such as Mo1 counts that element's sites, in the structure's order.", "The formation energy is relative to fcc Ca, Mo's fitted energy and O₂'s fitted energy.", "In r²SCAN+U, our DFT code puts Mo₂O₃, of which our lists have no measured sample, 0.2 eV per Mo below a mixture of Mo and MoO₂, with the metal at its fitted energy. VASP, whose U acts on other orbitals, puts it 0.1 eV above. So the energy of a reaction in which trivalent Mo changes its valence is unsure by a few tenths of an eV per Mo, which can bear on the energy above the hull. The U also works against Mo–Mo bonds, and removes the pairs of MoO₂'s measured structure.", "Its gap is called direct or indirect in the zone of the magnetic cell, which is twice as large as the crystal's primitive cell and folds its bands.", "The gap in r²SCAN+U may be too narrow, but a U on Mo or W can also open a gap in a crystal that is really a metal.", "r²SCAN+U can choose the wrong magnetic order, or give one to a crystal that really has none."], "caution": "Some of these results are doubtful; see the notes after them.", "structure": {"cell": {"a": 9.697, "b": 5.569, "c": 9.579, "beta": 109.68}, "sites": [["Ca", "8f", 0.1344, 0.2243, 0.6333], ["Mo", "4c", 0.25, 0.25, 0], ["Mo", "4e", 0, 0.2577, 0.25], ["O", "8f", 0.076, 0.2369, 0.0687], ["O", "8f", 0.1538, 0.4792, 0.8507], ["O", "8f", 0.1641, 0.0117, 0.3524]], "relaxed_in": "r²SCAN+U (U = 2.7 eV on Mo)", "before_relaxation": {"source": "a calculated one from the Alexandria database", "space_group": "C2/c", "cell": {"a": 9.845, "b": 5.686, "c": 9.708, "beta": 109.9}, "sites": [["Ca", "8f", 0.1365, 0.217, 0.6353], ["Mo", "4c", 0.25, 0.25, 0], ["Mo", "4e", 0, 0.2573, 0.25], ["O", "8f", 0.074, 0.2307, 0.0653], ["O", "8f", 0.1538, 0.4751, 0.847], ["O", "8f", 0.1701, 0.0151, 0.3533]]}}, "values": {"formation_energy_eV_per_atom": -2.606, "energy_above_hull_meV_per_atom": 31, "band_gap_eV": 1.11, "gap_is_direct": true, "least_direct_gap_eV": 1.11, "density_g_per_cm3": 5.02, "volume_Å3_per_atom": 12.18, "magnetic_order": "antiferromagnetic", "kind_of_order_is_decided_in_this_method": true, "net_moment_μB_per_formula_unit": 0.0, "dimensions_of_bonding": 3, "is_polar": false, "nearest_neighbours_Å": {"Mo–O": 1.91, "Ca–O": 2.29}, "neighbours": {"Ca": "8 O (6 at 2.29 to 2.66 and 2 at 3.04 to 3.08 Å) [4 more O at 3.18 to 3.27 Å]", "Mo1": "6 O (2 at 1.91 and 4 at 2.01 Å) [MoO₆ octahedron]", "Mo2": "6 O (4 at 2.08 and 2 at 2.11 Å) [MoO₆ octahedron, angles 86 to 98°]", "O1": "2 Mo at 2.01 and 2.11 Å and 3 Ca (1 at 2.29, 1 at 2.66 and 1 at 3.08 Å)", "O2": "2 Mo at 1.91 and 2.08 Å (156° apart) and 2 Ca at 2.43 and 2.47 Å", "O3": "2 Mo at 2.01 and 2.08 Å (152° apart) and 3 Ca (2 at 2.41 and 1 at 3.04 Å)"}, "shortest_distances_of_other_pairs_Å": {"Ca–Mo": 3.29, "Ca–Ca": 3.79, "Mo–Mo": 3.9}, "lowest_mixture_of_other_formulas": [{"formula": "Ca3Mo2O7", "space_group": "Cmc2_1", "share_of_atoms": 0.48, "formation_energy_eV_per_atom": -2.734, "structure_is_from": "the Materials Project"}, {"formula": "CaMo2O4", "space_group": "Pnma", "share_of_atoms": 0.28, "formation_energy_eV_per_atom": -2.387, "structure_is_from": "the Materials Project"}, {"formula": "CaMoO4", "space_group": "I4_1/a", "share_of_atoms": 0.24, "formation_energy_eV_per_atom": -2.662, "structure_is_from": "the Materials Project"}], "energy_above_that_mixture_meV_per_atom": 13, "lower_form_from_a_second_start": {"space_group": "C2/c", "cell": {"a": 9.594, "b": 5.538, "c": 9.706, "beta": 109.7}, "sites": [["Ca", "8f", 0.1335, 0.2519, 0.634], ["Mo", "4c", 0.25, 0.25, 0], ["Mo", "4e", 0, 0.2486, 0.25], ["O", "8f", 0.0764, 0.2496, 0.0716], ["O", "8f", 0.1507, 0.4979, 0.8498], ["O", "8f", 0.154, 0.0016, 0.3371]]}}, "measured": ["Measured on CaMoO3 (perovskite type, Pnma): density 5.171 g/cm³ (X-ray cell volume).", "Measured on CaMoO3 (Pnma): formation enthalpy -296 kcal/mol (298 K).", "Measured on CaMoO3 (Pnma): formation enthalpy -299.4 kcal/mol, or -2.597 eV/atom (298 K).", "Measured on CaMoO3 (Pnma): formation enthalpy -1238 kJ/mol.", "Measured on CaMoO3 (Pnma): volume 11.84 Å³/atom (diffraction)."], "notes_on_the_results": {"notes": ["Through its 8 O, Ca shares a face with 1 Mo, edges with 5 Ca and 6 Mo, and corners with 4 Ca and 1 Mo. Through its 6 O, Mo1 shares faces with 2 Ca, edges with 4 Ca, and corners with 2 Ca and 6 Mo (Mo–O–Mo 147 to 156°). Through its 6 O, Mo2 shares edges with 8 Ca, and corners with 6 Mo (Mo–O–Mo 147 to 156°).", "Started from a learned potential's guess instead, DFT relaxes the crystal into another form, with space group C2/c and 12.14 Å³ per atom, which is 4 meV per atom lower. That form is antiferromagnetic, with moments of up to 1.09 μB within atomic spheres.", "Neighbours in that form: Ca has 7 O (5 at 2.31 to 2.46 and 2 at 2.84 to 2.86 Å) [3 more O at 3.10 to 3.19 Å]. Mo1 has 6 O (2 at 2.00, 2 at 2.01 and 2 at 2.08 Å) [MoO₆ octahedron, angles 86 to 94°]. Mo2 has 6 O (2 at 1.98, 2 at 2.01 and 2 at 2.10 Å) [MoO₆ octahedron, angles 86 to 94°]. O1 has 2 Mo at 2.01 and 2.10 Å (148° apart) and 3 Ca (1 at 2.31, 1 at 2.84 and 1 at 2.86 Å). O2 has 2 Mo at 2.00 and 2.01 Å (157° apart) and 2 Ca at 2.46 Å. O3 has 2 Mo at 1.98 and 2.08 Å (150° apart) and 2 Ca at 2.37 and 2.39 Å. The shortest Ca–Mo distance is 3.31 Å, Ca–Ca 3.79 Å and Mo–Mo 3.92 Å.", "The other values and the later notes are of the crystal, and not of that form.", "The crystal lies 31 meV per atom above another structure of this formula, one from the Materials Project in space group P2_1/c. That structure has a formation energy of −2.637 eV per atom and 12.0 Å³ per atom, and is listed with 20 atoms in its primitive cell. On its own mesh of k-points, that structure's gap is 1.2 eV in r²SCAN+U (a full calculation may find another magnetic order, and a gap that differs by about 1 eV).", "In its magnetic order, a distortion shifts atoms by up to 0.02 Å, which is averaged out in the structure that is given.", "Occupations of the d shells' natural orbitals, out of 1 for each spin, with U = 2.7 eV on Mo: Mo1, majority 0.97, 0.42, 0.40, 0.37, 0.36 and minority 0.37, 0.36, 0.30, 0.28, 0.23; Mo2, majority 0.96, 0.95, 0.92, 0.31, 0.30 and minority 0.27 × 2, 0.14 × 2, 0.13.", "The electrons with a U may settle in several states, and this is the lowest that a search found in this cell."]}, "run_times": {"relaxation_and_ground_state": ["The learned potential PET-MAD, first guess at the structure, which DFT may not use (20 atoms): 16 s on 4 vCPUs (AMD EPYC).", "Our DFT code, r²SCAN+U single point, 9 runs (20 atoms): from 18 s (81 k-points, light settings) to 60 s (42 k-points, spin-polarised) on 4 vCPUs (AMD EPYC), summing to 4.7 min.", "Our DFT code, r²SCAN+U single point, 38 runs (spin-polarised): from 9 s (20 atoms, 81 k-points, light settings) to 3.4 min (40 atoms, 96 k-points) on 16 vCPUs (AMD EPYC), summing to 19 min.", "Our DFT code, r²SCAN+U search for the lowest filling of the orbitals, 3 runs (spin-polarised, light settings): from 28 s (40 atoms, 9 k-points) to 10 min (20 atoms, 15 k-points) on 4 vCPUs (AMD EPYC), summing to 14 min.", "Our DFT code, r²SCAN+U search for the lowest filling of the orbitals (40 atoms, 8 k-points, spin-polarised, light settings): 16 s on 16 vCPUs (AMD EPYC).", "Our DFT code, r²SCAN+U relaxation, 14 runs (spin-polarised): from 18 s (20 atoms, 32 k-points, 7 steps) to 96 s (40 atoms, 16 k-points, 8 steps) on 16 vCPUs (AMD EPYC), summing to 12 min.", "Our DFT code, r²SCAN+U single point with band energies, 3 runs (40 atoms, 96 k-points, spin-polarised): from 59 s (bands at 30 k-points) to 2.7 min (bands at 109 k-points) on 16 vCPUs (AMD EPYC), summing to 5.0 min.", "Together these used 11 vCPU-hours."]}}